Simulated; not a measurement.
{"formula": "MnNi3", "space_group": "C2/m", "property": "Bader charges", "method": {"name": "r²SCAN, with Bader's analysis of the density", "program": "our DFT code", "known_error": "In our tests on over 100 crystals, our DFT code's and VASP's mean charges of an element differed by 0.01 e in the median, and by about 0.3 e at most, in perchlorates, where our DFT code's match a calculation with all the electrons."}, "notes": ["Sites are numbered by element in the order of the structure's list, and are given only where an element's atoms differ by 0.05 e or more.", "A Bader charge is not an oxidation state: in a salt it's usually smaller, and in an alloy it also counts how the atoms share the space.", "Our own script averages the atoms' charges, and gives any maximum of the density on a bond between two like atoms of a non-metal or metalloid to those atoms.", "Electrons between the atoms, as in an electride, count as an atom's unless the density has a maximum there.", "The remaining notes are on the crystal's structure and ground state.", "r²SCAN can give a metal moments that are too large, or that the real one lacks, and can choose the wrong order."], "values": {"mean_charges_e": {"Mn": 0.59, "Ni": -0.2}, "charges_of_unlike_sites_e": {"Ni1": -0.24, "Ni2": -0.18}, "mean_basin_volumes_Å3": {"Mn": 10.5, "Ni": 11.6}}, "structure": {"cell": {"a": 8.311, "b": 2.582, "c": 4.306, "beta": 101.39}, "sites": [["Mn", "2a", 0, 0, 0], ["Ni", "2d", 0, 0.5, 0.5], ["Ni", "4i", 0.2478, 0, 0.7373]], "relaxed_in": "r²SCAN", "starting_structure": "a calculated one from the Alexandria database"}, "ground_state": {"method": "r²SCAN", "program": "our DFT code", "energy_above_hull_meV_per_atom": 108, "magnetic_order": "ferromagnetic"}, "notes_on_the_results": {"notes": ["The remaining notes are on the crystal's structure and ground state.", "The crystal lies 108 meV per atom above another structure of this formula, a measured one (COD 1523338) in space group Pm-3m."]}, "run_times": {"this_property": ["Our DFT code, r²SCAN single point with Bader charges (4 atoms, 5,120 k-points, spin-polarised): 95 s on 16 vCPUs (Intel Xeon)."]}}